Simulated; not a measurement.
{"formula": "TiNiGa", "space_group": "P-62m", "property": "optical response and colour of a metal", "method": {"name": "r²SCAN", "program": "dft", "known_error": "In our tests on 21 metals, its reflectance near 633 nm missed the measured one by 4 percentage points in the median, but by 19 to 28 in copper, TiN and AuAl₂, and in an earlier test by 38 in VN."}, "notes": ["The spectrum is that of independent particles, without local fields or spin–orbit coupling. The free electrons' damping isn't calculated, but taken as 0.1 eV. The transitions between bands are smeared by 0.1 eV, and their lifetimes, which would smooth peaks and dips, are left out.", "A reflectance is a flat surface's at normal incidence, and the colour is that of its mirror reflection in daylight. They and ε are means over polarisations. The film is free-standing and has that mean ε, and the sunlight is AM1.5G. The sphere is far smaller than the wavelength, and a value for a range is a mean over photon energy.", "The lowest plasmon is taken as the first energy at which ε₁ rises through zero with an ε₂ under 2, or under 5 if that zero is sharp. The strongest peak of energy loss can lie far higher. Over 8 eV ε₁ often grazes zero, so the plasmon can be many eV wide, and another zero could have counted. Its energy hasn't been tested against measurement."], "caution": "The crystal's structure or ground state is in some doubt; see the notes after the results.", "values": {"unscreened_plasma_energy_of_free_electrons_eV": 2.26, "polarisation_of_plasmon_and_onset": "along c", "lowest_plasmon_eV": 15.62, "interband_onset_eV": null, "reflectance_percent": {"450 nm": 55, "550 nm": 55, "633 nm": 59, "650 nm": 59}, "permittivity_at_633_nm": {"ε1": 4.5, "ε2": 31}, "interband_ε2": {"0.5 eV": 14, "0.75 eV": 27, "1 eV": 32, "1.25 eV": 30, "1.5 eV": 36, "2 eV": 29, "3 eV": 19, "5 eV": 8.5}, "colour_CIELAB": {"L*": 80, "a*": 1, "b*": 1, "C*": 1}, "sunlight_absorbed_by_an_opaque_piece_percent": 43, "daylight_through_a_10_nm_film_percent": 17, "width_of_hyperbolic_range_eV": null, "absorption_of_a_small_sphere_in_water_um2_per_um3": {"400 to 700 nm": 11, "700 to 1350 nm": 3.1}, "mean_interband_ε2_from_800_to_2500_nm": 29}, "structure": {"cell": {"a": 6.755, "c": 3.102}, "sites": [["Ti", "3f", 0.3927, 0, 0], ["Ni", "1a", 0, 0, 0], ["Ni", "2d", "1/3", "2/3", 0.5], ["Ga", "3g", 0.727, 0, 0.5]], "relaxed_in": "r²SCAN", "starting_structure": "a measured one from the Crystallography Open Database"}, "ground_state": {"method": "r²SCAN", "program": "dft", "energy_above_hull_meV_per_atom": 0, "magnetic_order": "antiferromagnetic", "kind_of_order_is_decided_in_this_method": false}, "notes_on_the_results": {"notes": ["The free electrons' plasma energy is 2.26 eV (0.6 across c and 3.8 along c). The plasmon is given for light polarised along c, where the crystal conducts best. That polarisation's ε₁ first rises through zero at 0.62 eV, but with an ε₂ of 19 that is too damped to count as a plasmon. The lowest zero that is sharp, or has little loss, is the plasmon at 15.62 eV.", "Up to 8 eV, the mean ε₂ of the transitions between bands has local peaks of 36 at 1.5 eV and 8.1 at 6.7 eV. For light polarised along c, the ε₂ of the transitions between bands is already over 1 at 0.3 eV, the lowest energy that is looked at, so no onset is given. A clear window, in which it stays under 1 just above the plasmon, is looked for only where the plasmon lies under 5 eV.", "At 633 nm, depending on the polarisation, it reflects 61% across c and 53% along c, a contrast of 8 points.", "The absorption of a small sphere of it in water has no strong, clear peak between 0.5 and 5 eV, but rises to 62 μm² per μm³ by 5 eV. The sphere's plasmon needs ε₁ near −3.5 and a small ε₂.", "From 0.3 eV, the lowest energy that is looked at, to 0.48 eV the crystal is hyperbolic: ε₁ is negative for one polarisation and positive for another, and in both larger in size than ε₂. The loss matters least at 0.30 eV, where ε is 40 + 19i across c and −105 + 67i along c. Its upper end is set by the negative ε₁, where ε is −24 + 25i along c.", "These are the figures of the magnetic order that is given, and can change much with that order. The plasma energy and colour can be far off if the moments are false. Its free electrons move almost only along one direction. Such a metal often opens a gap by a Peierls distortion, which needs a larger cell or less symmetry than the relaxation allows. Its magnetic order, with its orbitals, has less symmetry than the structure, and so adds to any difference between polarisations. Domains, or warmth, would average that part out.", "The order of its spins splits polarisations that the structure makes alike, so its contrast between polarisations and any hyperbolic range may owe something to that order, and aren't given as values.", "The remaining notes are on the crystal's structure and ground state.", "Learned potentials relaxed some other structures of this formula and put them higher, and DFT didn't calculate them, so one may still be lower.", "The magnetic order is undecided, since the lowest states are too close to rank with confidence. DFT often gives a metal weak moments that the real one lacks, so this one's may not be real.", "In its magnetic order, a distortion shifts atoms by up to 0.02 Å, which is averaged out in the structure that is given."]}, "run_times": {"this_property": ["r²SCAN single point with independent-particle optics (18 atoms, 512 k-points, 137 empty bands, spin-polarised): 46 min on 16 vCPUs (AMD EPYC)."]}}